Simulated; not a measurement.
{"series": "Core levels after a step on bare monoclinic HfO₂(-111): MF₆ dissociates at its bond to F", "what_changes": "the central atom M", "about": "These values are gathered from the members' own records, and the series may have further members that aren't given here. A pair of members is compared in the methods that have both. The methods disagree on it if two put it in opposite orders, each by more than any stated margin, and it's otherwise too close to tell if one is within that margin. Signs are counted likewise. A percentage is null where the mean size is within the margin. Agreement between methods doesn't show that they're right.", "quantities": [{"quantity": "F 1s binding energy from the clean face's vacuum level, in eV", "methods_and_checks": ["Plane-wave PAW DFT in VASP 6.6.1, as the difference of total energies with and without a core hole, corrected on a surface for the hole's periodic images. Each functional takes the same structure, which r²SCAN+rVV10 in our DFT code relaxed, mostly from a learned potential's proposal. Each element's binding energies are tied to one measured line, so the functionals' agreement on their size shows little, and it's their changes between members that test them. The runs have a frozen core, and on our test molecules r²SCAN's 2p shifts of Al, Si, P and S were on average 6 to 7% larger than all-electron PySCF's, by up to 0.6 eV, and some metals' were off by as large a share or more. A small shift whose initial- and final-state parts nearly cancel can be off by a larger one. A member with unlike atoms of an element gives the sort that its note names. Unless the quantity names an element, that atom can be of another element from one member to the next, as the one that binds comes first. Outside metals each face has its own zero, its vacuum level, so a change of binding energy between faces includes that of their potentials, and spectra wouldn't show it as it stands. Members can differ in their site and coverage, and their own records have the known errors."], "members": [{"member": "Mo", "note": "1s of F, bonded to 2 Hf of the surface; its own record has a doubt; its sort is unchecked against measurements", "r²SCAN": 690.28, "HSE06": 690.23, "PBEsol": 690.27}, {"member": "W", "note": "1s of F, bonded to 2 Hf of the surface; its sort is unchecked against measurements", "r²SCAN": 689.39, "HSE06": 689.29, "PBEsol": 689.42}], "agreement": {"margin": 0.1, "all methods": {"on_each_member's_sign": {"agree": 2, "disagree": 0}, "on_each_pair's_order": {"agree": 1, "disagree": 0}}, "HSE06 against r²SCAN": {"on_each_member's_sign": {"agree": 2, "disagree": 0}, "on_each_pair's_order": {"agree": 1, "disagree": 0}, "mean_difference": -0.075, "mean_absolute_difference_as_percent_of_the_mean_size": 0.0, "mean_absolute_difference_in_changes_between_members_as_percent_of_their_mean_size": 5.6}, "PBEsol against r²SCAN": {"on_each_member's_sign": {"agree": 2, "disagree": 0}, "on_each_pair's_order": {"agree": 1, "disagree": 0}, "mean_difference": 0.01, "mean_absolute_difference_as_percent_of_the_mean_size": 0.0, "mean_absolute_difference_in_changes_between_members_as_percent_of_their_mean_size": 4.5}}}, {"quantity": "shift from the substrate's own line, of a surface atom that the species has changed, in eV", "methods_and_checks": ["Plane-wave PAW DFT in VASP 6.6.1, as the difference of total energies with and without a core hole, corrected on a surface for the hole's periodic images. Each functional takes the same structure, which r²SCAN+rVV10 in our DFT code relaxed, mostly from a learned potential's proposal. Each element's binding energies are tied to one measured line, so the functionals' agreement on their size shows little, and it's their changes between members that test them. The runs have a frozen core, and on our test molecules r²SCAN's 2p shifts of Al, Si, P and S were on average 6 to 7% larger than all-electron PySCF's, by up to 0.6 eV, and some metals' were off by as large a share or more. A small shift whose initial- and final-state parts nearly cancel can be off by a larger one. A member with unlike atoms of an element gives the sort that its note names. Unless the quantity names an element, that atom can be of another element from one member to the next, as the one that binds comes first. Outside metals each face has its own zero, its vacuum level, so a change of binding energy between faces includes that of their potentials, and spectra wouldn't show it as it stands. Members can differ in their site and coverage, and their own records have the known errors."], "members": [{"member": "Mo", "note": "4f7/2 of surface Hf bonded to 6 O, and to 2 F of the species; its own record has a doubt; its sort is unchecked against measurements", "r²SCAN": 0.28, "HSE06": 0.3, "PBEsol": 0.25}, {"member": "W", "note": "1s of surface O bonded to 2 Hf, and to W of the species; its sort is unchecked against measurements", "r²SCAN": 0.82, "HSE06": 0.9, "PBEsol": 0.72}], "agreement": {"margin": 0.1, "all methods": {"on_each_member's_sign": {"agree": 2, "disagree": 0}, "on_each_pair's_order": {"agree": 1, "disagree": 0}}, "HSE06 against r²SCAN": {"on_each_member's_sign": {"agree": 2, "disagree": 0}, "on_each_pair's_order": {"agree": 1, "disagree": 0}, "mean_difference": 0.05, "mean_absolute_difference_as_percent_of_the_mean_size": 9.1, "mean_absolute_difference_in_changes_between_members_as_percent_of_their_mean_size": 11.1}, "PBEsol against r²SCAN": {"on_each_member's_sign": {"agree": 2, "disagree": 0}, "on_each_pair's_order": {"agree": 1, "disagree": 0}, "mean_difference": -0.065, "mean_absolute_difference_as_percent_of_the_mean_size": 11.8, "mean_absolute_difference_in_changes_between_members_as_percent_of_their_mean_size": 13.0}}}]}